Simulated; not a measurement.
{"formula": "LaAgZnAl", "space_group": "F-43m", "property": "relaxed structure and formation energy", "method": {"name": "r²SCAN", "program": "dft", "known_error": "On alloys and other crystals with few anions or none in our tests, it missed measured formation enthalpies by 0.05 eV per atom and volumes by 1.5% on average. Its competing phases and elements may have used any of our builds. Put on one zero, their energies agreed within 0.13 meV per atom in nine of ten, but about one magnetic run in fifty ended in another state."}, "notes": ["A learned potential took the relaxation's first steps, and DFT finished it. No distortion of lower symmetry was looked for, except any that an order of spins or orbitals brings, so the crystal may be unstable against one.", "The hull is built from a list of measured and predicted phases of these elements, in the same method. Most of those were relaxed by a learned potential and then loosely by DFT, which in a few left the potential's cell as it was.", "In our tests the cohesive energies of 22 transition metals missed by 0.4 eV per atom on average, and a compound carries its elements' errors in proportion.", "The states at the Fermi level are averaged over about 0.1 eV.", "The formation energy is relative to double hcp La, fcc Ag, hcp Zn and fcc Al.", "Our list of phases has no other structure of this formula, so none was compared."], "values": {"formation_energy_eV_per_atom": -0.306, "energy_above_hull_meV_per_atom": 124, "cohesive_energy_eV_per_atom": 3.27, "band_gap_eV": 0.0, "states_at_fermi_level_per_eV_per_atom": 0.35, "unenhanced_sommerfeld_coefficient_mJ_per_K2_per_mol_of_atoms": 0.83, "density_g_per_cm3": 6.64, "volume_Å3_per_atom": 21.22, "magnetic_order": "none", "dimensions_of_bonding": 3, "is_polar": false, "nearest_neighbours_Å": {"Ag–Al": 3.02, "La–Ag": 3.02, "La–Zn": 3.02}, "neighbours": {"La": "4 Ag at 3.02 Å, 4 Zn at 3.02 Å and 6 Al at 3.49 Å", "Ag": "4 La at 3.02 Å, 4 Al at 3.02 Å and 6 Zn at 3.49 Å", "Zn": "4 La at 3.02 Å, 4 Al at 3.02 Å and 6 Ag at 3.49 Å", "Al": "4 Ag at 3.02 Å, 4 Zn at 3.02 Å and 6 La at 3.49 Å"}, "lowest_mixture_of_other_formulas": [{"formula": "LaZn2Al2", "space_group": "I4/mmm", "share_of_atoms": 0.625, "formation_energy_eV_per_atom": -0.507, "structure_is_from": "the Materials Project"}, {"formula": "LaAg2", "space_group": "Imma", "share_of_atoms": 0.375, "formation_energy_eV_per_atom": -0.3, "structure_is_from": "the Materials Project"}], "energy_above_that_mixture_meV_per_atom": 124}, "structure": {"cell": {"a": 6.976}, "sites": [["La", "4a", 0, 0, 0], ["Ag", "4c", 0.25, 0.25, 0.25], ["Zn", "4d", 0.75, 0.75, 0.75], ["Al", "4b", 0.5, 0.5, 0.5]], "relaxed_in": "r²SCAN", "before_relaxation": {"source": "a calculated one from the Alexandria database", "space_group": "F-43m", "cell": {"a": 7.014}, "sites": [["La", "4a", 0, 0, 0], ["Ag", "4c", 0.25, 0.25, 0.25], ["Zn", "4d", 0.75, 0.75, 0.75], ["Al", "4b", 0.5, 0.5, 0.5]]}}, "notes_on_the_results": {"notes": ["No lower state came from starting with parallel spins."]}, "run_times": {"relaxation_and_ground_state": ["The learned potential PET-MAD, first guess at the structure, which DFT may not use (4 atoms): 12 s on 4 vCPUs (AMD EPYC).", "r²SCAN single point, 4 runs (4 atoms): from 4 s (7×7×7 k-mesh, light settings) to 6 s (7×7×7 k-mesh, spin-polarised, light settings) on 4 vCPUs (Intel Xeon), summing to 21 s.", "r²SCAN relaxation, 2 runs (4 atoms, 4 steps): 17 s (432 k-points) and 21 s (14×14×14 k-mesh) on 4 vCPUs (Intel Xeon).", "r²SCAN single point with band energies (4 atoms, 8×8×8 k-mesh, bands at 96 k-points): 15 s on 4 vCPUs (Intel Xeon).", "Together these used 5.7 vCPU-minutes."]}}